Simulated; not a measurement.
{"series": "the step X–H + H₂O → X–OH + H₂ (X is the site's own atom), at the dangling bonds in a stack of SiO₂ on relaxed Si₀.₅Ge₀.₅(001)", "what_changes": "the site", "about": "These values are gathered from the members' own records, and the series may have further members that aren't given here. A pair of members is compared in the methods that have both. The methods disagree on it if two put it in opposite orders, each by more than any stated margin, and it's otherwise too close to tell if one is within that margin. Signs are counted likewise. A percentage is null where the mean size is within the margin. Agreement between methods doesn't show that they're right.", "quantities": [{"quantity": "the barrier from the start, in eV", "methods_and_checks": ["Plane-wave PAW DFT, with waves that fade out about a cutoff of 510 eV and end at 561, the one k-point (¼, ¼, ¼) and 0.01 eV of Gaussian smearing. A learned potential proposed each route, and r²SCAN and HSE06 each relaxed its ends and its elastic band, unless a member's note says otherwise. The other hybrids are single points on HSE06's path, and the other functionals on r²SCAN's. Each member has its own lowest route, so the partner atoms can differ, as well as what the series changes. A route has a start and an end. Each is this route's own local minimum, with the reactants or the products side by side, and their lowest form can lie well under it. Against 10 measured activation energies of H₂'s reaction with dangling bonds and of the H's loss, with zero-point terms, HSE06 was 0.35 eV off on average (16% of their size). That missed our marks, but beat predicting no change between like cases. The others' mean misses were: HISS 0.36 eV (17%), r²SCAN 0.39 eV (18%). At the Si and Ge of a channel, its barriers counted from H₂ in the gas were on average 0.33 eV too low (21%), and its energies to free an H atom 0.48 eV too high (18%). Some of the measured barriers count from H₂ dissolved in the oxide, which could move that first error by 0.1 eV (6%) either way. Those are all in Si, SiGe, SiC or SiO₂, and no other material's, passivant's or step's energy was checked."], "members": [{"member": "a dangling bond on Ge, backed by two Si and one Ge, at H106, 0.9 Å into the Si₀.₅Ge₀.₅ from interface 1, relaxed Si₀.₅Ge₀.₅(001) under SiO₂", "HSE06": 2.19, "HISS": 2.4, "r²SCAN": 2.2, "r²SCAN+rVV10": 2.18, "RPBE": 2.14}, {"member": "a dangling bond on Ge, backed by two Si and one Ge, at H107, 1.4 Å into the Si₀.₅Ge₀.₅ from interface 1, relaxed Si₀.₅Ge₀.₅(001) under SiO₂", "HSE06": 1.66, "HISS": 1.91, "r²SCAN": 1.53, "r²SCAN+rVV10": 1.51, "RPBE": 1.26}, {"member": "a dangling bond on Ge, backed by two Si and one Ge, at H109, 0.5 Å into the Si₀.₅Ge₀.₅ from interface 2, relaxed Si₀.₅Ge₀.₅(001) under SiO₂", "note": "In r²SCAN another route's end, with the products placed otherwise, lies 0.74 eV under this one's, so the barrier from there is that much higher.", "HSE06": 2.24, "HISS": 2.44, "r²SCAN": 2.18, "r²SCAN+rVV10": 2.18, "RPBE": 2.09}], "agreement": {"margin": 0.05, "all methods": {"on_each_member's_sign": {"agree": 3, "disagree": 0}, "on_each_pair's_order": {"agree": 2, "disagree": 0, "too_close_to_tell": 1}}, "HISS against HSE06": {"on_each_member's_sign": {"agree": 3, "disagree": 0}, "on_each_pair's_order": {"agree": 2, "disagree": 0, "too_close_to_tell": 1}, "mean_difference": 0.22, "mean_absolute_difference_as_percent_of_the_mean_size": 10.8, "mean_absolute_difference_in_changes_between_members_as_percent_of_their_mean_size": 8.6}, "r²SCAN against HSE06": {"on_each_member's_sign": {"agree": 3, "disagree": 0}, "on_each_pair's_order": {"agree": 2, "disagree": 0, "too_close_to_tell": 1}, "mean_difference": -0.06, "mean_absolute_difference_as_percent_of_the_mean_size": 3.3, "mean_absolute_difference_in_changes_between_members_as_percent_of_their_mean_size": 24.1}, "r²SCAN+rVV10 against HSE06": {"on_each_member's_sign": {"agree": 3, "disagree": 0}, "on_each_pair's_order": {"agree": 2, "disagree": 0, "too_close_to_tell": 1}, "mean_difference": -0.0733, "mean_absolute_difference_as_percent_of_the_mean_size": 3.6, "mean_absolute_difference_in_changes_between_members_as_percent_of_their_mean_size": 24.1}, "RPBE against HSE06": {"on_each_member's_sign": {"agree": 3, "disagree": 0}, "on_each_pair's_order": {"agree": 2, "disagree": 0, "too_close_to_tell": 1}, "mean_difference": -0.2, "mean_absolute_difference_as_percent_of_the_mean_size": 9.9, "mean_absolute_difference_in_changes_between_members_as_percent_of_their_mean_size": 60.3}}}, {"quantity": "the reverse barrier, in eV", "methods_and_checks": ["Plane-wave PAW DFT, with waves that fade out about a cutoff of 510 eV and end at 561, the one k-point (¼, ¼, ¼) and 0.01 eV of Gaussian smearing. A learned potential proposed each route, and r²SCAN and HSE06 each relaxed its ends and its elastic band, unless a member's note says otherwise. The other hybrids are single points on HSE06's path, and the other functionals on r²SCAN's. Each member has its own lowest route, so the partner atoms can differ, as well as what the series changes. A route has a start and an end. Each is this route's own local minimum, with the reactants or the products side by side, and their lowest form can lie well under it. Against 10 measured activation energies of H₂'s reaction with dangling bonds and of the H's loss, with zero-point terms, HSE06 was 0.35 eV off on average (16% of their size). That missed our marks, but beat predicting no change between like cases. The others' mean misses were: HISS 0.36 eV (17%), r²SCAN 0.39 eV (18%). At the Si and Ge of a channel, its barriers counted from H₂ in the gas were on average 0.33 eV too low (21%), and its energies to free an H atom 0.48 eV too high (18%). Some of the measured barriers count from H₂ dissolved in the oxide, which could move that first error by 0.1 eV (6%) either way. Those are all in Si, SiGe, SiC or SiO₂, and no other material's, passivant's or step's energy was checked."], "members": [{"member": "a dangling bond on Ge, backed by two Si and one Ge, at H106, 0.9 Å into the Si₀.₅Ge₀.₅ from interface 1, relaxed Si₀.₅Ge₀.₅(001) under SiO₂", "HSE06": 0.88, "HISS": 1.02, "r²SCAN": 0.89, "r²SCAN+rVV10": 0.87, "RPBE": 0.84}, {"member": "a dangling bond on Ge, backed by two Si and one Ge, at H107, 1.4 Å into the Si₀.₅Ge₀.₅ from interface 1, relaxed Si₀.₅Ge₀.₅(001) under SiO₂", "HSE06": 1.16, "HISS": 1.37, "r²SCAN": 1.13, "r²SCAN+rVV10": 1.11, "RPBE": 0.87}, {"member": "a dangling bond on Ge, backed by two Si and one Ge, at H109, 0.5 Å into the Si₀.₅Ge₀.₅ from interface 2, relaxed Si₀.₅Ge₀.₅(001) under SiO₂", "note": "In r²SCAN another route's end, with the products placed otherwise, lies 0.74 eV under this one's, so the barrier from there is that much higher.", "HSE06": 1.1, "HISS": 1.26, "r²SCAN": 1.07, "r²SCAN+rVV10": 1.06, "RPBE": 0.98}], "agreement": {"margin": 0.05, "all methods": {"on_each_member's_sign": {"agree": 3, "disagree": 0}, "on_each_pair's_order": {"agree": 1, "disagree": 1, "too_close_to_tell": 1}}, "HISS against HSE06": {"on_each_member's_sign": {"agree": 3, "disagree": 0}, "on_each_pair's_order": {"agree": 3, "disagree": 0}, "mean_difference": 0.17, "mean_absolute_difference_as_percent_of_the_mean_size": 16.2, "mean_absolute_difference_in_changes_between_members_as_percent_of_their_mean_size": 25.0}, "r²SCAN against HSE06": {"on_each_member's_sign": {"agree": 3, "disagree": 0}, "on_each_pair's_order": {"agree": 3, "disagree": 0}, "mean_difference": -0.0167, "mean_absolute_difference_as_percent_of_the_mean_size": 2.2, "mean_absolute_difference_in_changes_between_members_as_percent_of_their_mean_size": 14.3}, "r²SCAN+rVV10 against HSE06": {"on_each_member's_sign": {"agree": 3, "disagree": 0}, "on_each_pair's_order": {"agree": 2, "disagree": 0, "too_close_to_tell": 1}, "mean_difference": -0.0333, "mean_absolute_difference_as_percent_of_the_mean_size": 3.2, "mean_absolute_difference_in_changes_between_members_as_percent_of_their_mean_size": 14.3}, "RPBE against HSE06": {"on_each_member's_sign": {"agree": 3, "disagree": 0}, "on_each_pair's_order": {"agree": 1, "disagree": 1, "too_close_to_tell": 1}, "mean_difference": -0.15, "mean_absolute_difference_as_percent_of_the_mean_size": 14.3, "mean_absolute_difference_in_changes_between_members_as_percent_of_their_mean_size": 89.3}}}, {"quantity": "the reaction energy, in eV", "methods_and_checks": ["Plane-wave PAW DFT, with waves that fade out about a cutoff of 510 eV and end at 561, the one k-point (¼, ¼, ¼) and 0.01 eV of Gaussian smearing. A learned potential proposed each route, and r²SCAN and HSE06 each relaxed its ends and its elastic band, unless a member's note says otherwise. The other hybrids are single points on HSE06's path, and the other functionals on r²SCAN's. Each member has its own lowest route, so the partner atoms can differ, as well as what the series changes. A route has a start and an end. Each is this route's own local minimum, with the reactants or the products side by side, and their lowest form can lie well under it. Against 10 measured activation energies of H₂'s reaction with dangling bonds and of the H's loss, with zero-point terms, HSE06 was 0.35 eV off on average (16% of their size). That missed our marks, but beat predicting no change between like cases. The others' mean misses were: HISS 0.36 eV (17%), r²SCAN 0.39 eV (18%). At the Si and Ge of a channel, its barriers counted from H₂ in the gas were on average 0.33 eV too low (21%), and its energies to free an H atom 0.48 eV too high (18%). Some of the measured barriers count from H₂ dissolved in the oxide, which could move that first error by 0.1 eV (6%) either way. Those are all in Si, SiGe, SiC or SiO₂, and no other material's, passivant's or step's energy was checked."], "members": [{"member": "a dangling bond on Ge, backed by two Si and one Ge, at H106, 0.9 Å into the Si₀.₅Ge₀.₅ from interface 1, relaxed Si₀.₅Ge₀.₅(001) under SiO₂", "HSE06": 1.31, "HISS": 1.38, "r²SCAN": 1.31, "r²SCAN+rVV10": 1.31, "RPBE": 1.3}, {"member": "a dangling bond on Ge, backed by two Si and one Ge, at H107, 1.4 Å into the Si₀.₅Ge₀.₅ from interface 1, relaxed Si₀.₅Ge₀.₅(001) under SiO₂", "HSE06": 0.5, "HISS": 0.54, "r²SCAN": 0.4, "r²SCAN+rVV10": 0.4, "RPBE": 0.39}, {"member": "a dangling bond on Ge, backed by two Si and one Ge, at H109, 0.5 Å into the Si₀.₅Ge₀.₅ from interface 2, relaxed Si₀.₅Ge₀.₅(001) under SiO₂", "note": "In r²SCAN another route's end, with the products placed otherwise, lies 0.74 eV under this one's, so the barrier from there is that much higher.", "HSE06": 1.14, "HISS": 1.17, "r²SCAN": 1.12, "r²SCAN+rVV10": 1.12, "RPBE": 1.12}], "agreement": {"margin": 0.05, "all methods": {"on_each_member's_sign": {"agree": 3, "disagree": 0}, "on_each_pair's_order": {"agree": 3, "disagree": 0}}, "HISS against HSE06": {"on_each_member's_sign": {"agree": 3, "disagree": 0}, "on_each_pair's_order": {"agree": 3, "disagree": 0}, "mean_difference": 0.0467, "mean_absolute_difference_as_percent_of_the_mean_size": 4.7, "mean_absolute_difference_in_changes_between_members_as_percent_of_their_mean_size": 4.9}, "r²SCAN against HSE06": {"on_each_member's_sign": {"agree": 3, "disagree": 0}, "on_each_pair's_order": {"agree": 3, "disagree": 0}, "mean_difference": -0.04, "mean_absolute_difference_as_percent_of_the_mean_size": 4.1, "mean_absolute_difference_in_changes_between_members_as_percent_of_their_mean_size": 12.3}, "r²SCAN+rVV10 against HSE06": {"on_each_member's_sign": {"agree": 3, "disagree": 0}, "on_each_pair's_order": {"agree": 3, "disagree": 0}, "mean_difference": -0.04, "mean_absolute_difference_as_percent_of_the_mean_size": 4.1, "mean_absolute_difference_in_changes_between_members_as_percent_of_their_mean_size": 12.3}, "RPBE against HSE06": {"on_each_member's_sign": {"agree": 3, "disagree": 0}, "on_each_pair's_order": {"agree": 3, "disagree": 0}, "mean_difference": -0.0467, "mean_absolute_difference_as_percent_of_the_mean_size": 4.7, "mean_absolute_difference_in_changes_between_members_as_percent_of_their_mean_size": 12.3}}}, {"quantity": "the top's height over the separated reactants, with the site neutral, any molecule in the gas and any carrier at the band edge of Si₀.₅Ge₀.₅, in eV", "methods_and_checks": ["Plane-wave PAW DFT, with waves that fade out about a cutoff of 510 eV and end at 561, the one k-point (¼, ¼, ¼) and 0.01 eV of Gaussian smearing. A learned potential proposed each route, and r²SCAN and HSE06 each relaxed its ends and its elastic band, unless a member's note says otherwise. The other hybrids are single points on HSE06's path, and the other functionals on r²SCAN's. Each member has its own lowest route, so the partner atoms can differ, as well as what the series changes. A route has a start and an end. Each is this route's own local minimum, with the reactants or the products side by side, and their lowest form can lie well under it. Against 10 measured activation energies of H₂'s reaction with dangling bonds and of the H's loss, with zero-point terms, HSE06 was 0.35 eV off on average (16% of their size). That missed our marks, but beat predicting no change between like cases. The others' mean misses were: HISS 0.36 eV (17%), r²SCAN 0.39 eV (18%). At the Si and Ge of a channel, its barriers counted from H₂ in the gas were on average 0.33 eV too low (21%), and its energies to free an H atom 0.48 eV too high (18%). Some of the measured barriers count from H₂ dissolved in the oxide, which could move that first error by 0.1 eV (6%) either way. Those are all in Si, SiGe, SiC or SiO₂, and no other material's, passivant's or step's energy was checked."], "members": [{"member": "a dangling bond on Ge, backed by two Si and one Ge, at H106, 0.9 Å into the Si₀.₅Ge₀.₅ from interface 1, relaxed Si₀.₅Ge₀.₅(001) under SiO₂", "HSE06": 2.08, "HISS": 2.23, "r²SCAN": 1.87, "r²SCAN+rVV10": 1.66, "RPBE": 2.34}, {"member": "a dangling bond on Ge, backed by two Si and one Ge, at H107, 1.4 Å into the Si₀.₅Ge₀.₅ from interface 1, relaxed Si₀.₅Ge₀.₅(001) under SiO₂", "HSE06": 1.84, "HISS": 2.02, "r²SCAN": 1.48, "r²SCAN+rVV10": 1.24, "RPBE": 1.89}, {"member": "a dangling bond on Ge, backed by two Si and one Ge, at H109, 0.5 Å into the Si₀.₅Ge₀.₅ from interface 2, relaxed Si₀.₅Ge₀.₅(001) under SiO₂", "note": "In r²SCAN another route's end, with the products placed otherwise, lies 0.74 eV under this one's, so the barrier from there is that much higher.", "HSE06": 2.2, "HISS": 2.34, "r²SCAN": 1.89, "r²SCAN+rVV10": 1.68, "RPBE": 2.39}], "agreement": {"margin": 0.05, "all methods": {"on_each_member's_sign": {"agree": 3, "disagree": 0}, "on_each_pair's_order": {"agree": 2, "disagree": 0, "too_close_to_tell": 1}}, "HISS against HSE06": {"on_each_member's_sign": {"agree": 3, "disagree": 0}, "on_each_pair's_order": {"agree": 3, "disagree": 0}, "mean_difference": 0.157, "mean_absolute_difference_as_percent_of_the_mean_size": 7.7, "mean_absolute_difference_in_changes_between_members_as_percent_of_their_mean_size": 11.1}, "r²SCAN against HSE06": {"on_each_member's_sign": {"agree": 3, "disagree": 0}, "on_each_pair's_order": {"agree": 2, "disagree": 0, "too_close_to_tell": 1}, "mean_difference": -0.293, "mean_absolute_difference_as_percent_of_the_mean_size": 14.4, "mean_absolute_difference_in_changes_between_members_as_percent_of_their_mean_size": 41.7}, "r²SCAN+rVV10 against HSE06": {"on_each_member's_sign": {"agree": 3, "disagree": 0}, "on_each_pair's_order": {"agree": 2, "disagree": 0, "too_close_to_tell": 1}, "mean_difference": -0.513, "mean_absolute_difference_as_percent_of_the_mean_size": 25.2, "mean_absolute_difference_in_changes_between_members_as_percent_of_their_mean_size": 50.0}, "RPBE against HSE06": {"on_each_member's_sign": {"agree": 3, "disagree": 0}, "on_each_pair's_order": {"agree": 2, "disagree": 0, "too_close_to_tell": 1}, "mean_difference": 0.167, "mean_absolute_difference_as_percent_of_the_mean_size": 8.2, "mean_absolute_difference_in_changes_between_members_as_percent_of_their_mean_size": 58.3}}}]}